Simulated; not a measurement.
{"formula": "CsNO3", "space_group": "P3_1", "property": "Bader charges", "method": {"name": "r²SCAN, with Bader's analysis of the density", "program": "our DFT code", "known_error": "In our tests on over 100 crystals, our DFT code's and VASP's mean charges of an element differed by 0.01 e in the median, and by about 0.3 e at most, in perchlorates, where our DFT code's match a calculation with all the electrons."}, "notes": ["A Bader charge is not an oxidation state: in a salt it's usually smaller, and in an alloy it also counts how the atoms share the space.", "Our own script averages the atoms' charges, and gives any maximum of the density on a bond between two like atoms of a non-metal or metalloid to those atoms.", "The remaining notes are on the crystal's structure and ground state.", "The gap in r²SCAN is typically 20 to 30% too narrow, by our tests."], "structure": {"cell": {"a": 10.881, "c": 7.709}, "sites": [["Cs", "3a", 0.0988, 0.2208, 0], ["Cs", "3a", 0.1099, 0.5548, 0.3496], ["Cs", "3a", 0.4455, 0.2296, 0.3709], ["N", "3a", 0.0963, 0.8981, 0.1346], ["N", "3a", 0.1358, 0.5978, 0.8249], ["N", "3a", 0.4673, 0.2269, 0.9029], ["O", "3a", 0.0132, 0.2347, 0.4285], ["O", "3a", 0.0687, 0.8173, 0.2617], ["O", "3a", 0.0761, 0.4678, 0.7979], ["O", "3a", 0.1018, 0.6475, 0.9511], ["O", "3a", 0.1099, 0.1059, 0.3773], ["O", "3a", 0.2326, 0.6825, 0.7237], ["O", "3a", 0.4221, 0.3088, 0.9417], ["O", "3a", 0.4228, 0.1488, 0.7724], ["O", "3a", 0.5601, 0.2232, -0.0025]], "relaxed_in": "r²SCAN", "starting_structure": "a calculated one from the Materials Project"}, "values": {"mean_charges_e": {"Cs": 0.92, "N": 0.88, "O": -0.6}, "mean_basin_volumes_Å3": {"Cs": 35.1, "N": 5.4, "O": 15.8}}, "ground_state": {"method": "r²SCAN", "program": "our DFT code", "energy_above_hull_meV_per_atom": 0, "magnetic_order": "none"}, "run_times": {"this_property": ["Our DFT code, r²SCAN single point with Bader charges (45 atoms, 48 k-points): 28 s on 16 vCPUs (AMD EPYC)."]}}